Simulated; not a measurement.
{"formula": "Li2Fe(SO4)2", "space_group": "P2_1/c", "property": "dielectric response", "method": {"name": "r²SCAN+U (U = 2.5 eV on Fe) finite displacements for the vibrations and the Born charges, by forces and Berry phases, and HSE06 perturbation theory for the electronic permittivity, at 0 K, in its magnetic order", "program": "dft", "known_error": "In our tests of this method on magnetic insulators in which HSE06 gave a value, most of them with a U, the electronic permittivity was typically 5% from the measured one (12 crystals, whose mean errors reached 10%), and the static one typically 7% (15, many measured at room temperature, whose mean errors reached 21%)."}, "notes": ["Perturbation theory here doesn't take r²SCAN with spin, so the electronic permittivity is HSE06's, on the same structure.", "The indices and the reflectance, at normal incidence, hold well below the gap and above the vibrations, and the polarisability is by Clausius and Mossotti's relation. A single permittivity is a mean over directions, and the single index and the reflectance follow from the mean electronic permittivity. The principal indices are listed lowest first, and the birefringence is their spread.", "Tensors have x along a and y in the plane of a and b, and a Born tensor is that of the atom at its site's listed position, with a row for each direction of the field. An element's sites are numbered in the structure's order.", "The listed frequencies are harmonic, at Γ and transverse, with each degenerate set given once. Stability away from Γ wasn't calculated.", "The remaining notes are on the crystal's structure and ground state.", "In our tests on oxides, the gap in r²SCAN with a U missed measured ones by 0.5 eV on average, and was about as often too wide as too narrow.", "r²SCAN+U can choose the wrong magnetic order, or give one to a crystal that really has none."], "structure": {"cell": {"a": 5.003, "b": 8.111, "c": 8.898, "beta": 121.82}, "sites": [["Li", "4e", 0.0076, 0.1327, 0.6029], ["Fe", "2a", 0, 0, 0], ["S", "4e", 0.3335, 0.6998, 0.2977], ["O", "4e", 0.1799, 0.5841, 0.1495], ["O", "4e", 0.1947, 0.6318, 0.7403], ["O", "4e", 0.2827, 0.6523, 0.4411], ["O", "4e", 0.3249, 0.205, 0.1329]], "relaxed_in": "r²SCAN+U (U = 2.5 eV on Fe)", "starting_structure": "a calculated one from the Materials Project"}, "values": {"static_permittivity": 5.77, "electronic_permittivity": 2.45, "ionic_permittivity": 3.32, "refractive_index": 1.57, "principal_refractive_indices": [1.558, 1.567, 1.574], "birefringence": 0.016, "reflectance_below_the_gap": 0.049, "electronic_polarisability_Å3_per_formula_unit": 11.9, "static_permittivity_tensor": [[6.11, 0, 0.18], [0, 5.71, 0], [0.18, 0, 5.48]], "electronic_permittivity_tensor": [[2.48, 0, 0], [0, 2.45, 0], [0, 0, 2.43]], "born_charges_e": [{"site": "Li", "mean": 1.11, "tensor": [[1.12, 0, -0.06], [-0.1, 1.14, -0.04], [-0.05, -0.01, 1.08]]}, {"site": "Fe", "mean": 2.46, "tensor": [[2.32, 0.09, 0.21], [-0.08, 2.58, -0.56], [-0.18, 0.14, 2.48]]}, {"site": "S", "mean": 3.69, "tensor": [[3.88, 0.1, -0.23], [-0.24, 3.57, -0.27], [0.23, -0.41, 3.62]]}, {"site": "O1", "mean": -1.41, "tensor": [[-0.94, -0.09, 0], [-0.08, -1.54, -0.5], [-0.06, -0.48, -1.75]]}, {"site": "O2", "mean": -1.57, "tensor": [[-1.11, -0.25, 0], [-0.41, -2.17, -0.73], [-0.11, -0.78, -1.44]]}, {"site": "O3", "mean": -1.51, "tensor": [[-1.81, -0.38, 0.76], [-0.36, -1.16, 0.36], [0.7, 0.38, -1.57]]}, {"site": "O4", "mean": -1.53, "tensor": [[-2.29, -0.1, -0.58], [-0.16, -1.13, -0.15], [-0.62, -0.2, -1.18]]}], "infrared_active_frequencies_cm-1": [75, 109, 125, 131, 142, 151, 173, 182, 188, 205, 216, 229, 229, 267, 275, 328, 343, 358, 370, 420, 424, 455, 465, 492, 512, 603, 609, 629, 629, 652, 661, 1000, 1009, 1080, 1081, 1103, 1115, 1177, 1182], "permittivity_that_each_adds": [0.04, 0.09, 0.06, 0.01, 0.07, 0.11, 0.05, 0.08, 0.17, 0.0, 0.23, 0.13, 0.05, 0.28, 0.26, 0.0, 0.45, 0.34, 0.0, 0.18, 0.03, 0.0, 0.01, 0.02, 0.01, 0.02, 0.01, 0.05, 0.05, 0.0, 0.0, 0.03, 0.0, 0.1, 0.12, 0.17, 0.01, 0.06, 0.01], "other_optical_frequencies_cm-1": [113, 114, 129, 136, 139, 150, 155, 185, 194, 197, 212, 262, 315, 325, 359, 364, 447, 453, 458, 463, 474, 493, 600, 606, 627, 632, 649, 654, 1006, 1011, 1056, 1095, 1108, 1176, 1192, 1245], "highest_polar_longitudinal_frequency_cm-1": 1249}, "ground_state": {"method": "r²SCAN+U", "program": "dft", "energy_above_hull_meV_per_atom": 2, "magnetic_order": "antiferromagnetic"}, "notes_on_the_results": {"notes": ["Of the 3.32 that the ions add to the mean permittivity, 0.45 comes from the vibration at 343 cm⁻¹ (kinetic energy 81% Li and 16% O), 0.34 from that at 358 cm⁻¹ (82% Li and 14% O) and 0.28 from that at 267 cm⁻¹ (51% Fe and 36% O). The lowest vibration that adds 0.1 or more is at 151 cm⁻¹ (43% O, 38% Fe and 18% S), and adds 0.11. The polar vibrations' mean frequency, weighted by what each adds and taken over inverse squares, is 247 cm⁻¹. That leaves out those under 109 cm⁻¹, which together add only 0.04.", "The lowest optical vibration's kinetic energy is 61% O, 24% Fe and 13% S, and the highest one's 57% O and 43% S.", "The structure's symmetry forbids piezoelectricity.", "A comparison in PBEsol, with a U of 3.5 eV on Fe, on the crystal relaxed again, gave no result. The electrons, or their response, did not reach self-consistency. That relaxation, and any run in PBEsol with phonons or Berry phases, count in this record's times, but not in its values."]}, "run_times": {"this_property": ["r²SCAN+U finite-difference Γ-point phonons with their ground state (26 atoms, 36 k-points, spin-polarised): 12 min on 16 vCPUs (AMD EPYC).", "r²SCAN+U single point with Berry-phase polarisation, 40 runs (26 atoms, 45 k-points, spin-polarised): 14 to 63 s each on 16 vCPUs, summing to 23 min.", "HSE06 single point (26 atoms, 8 k-points, spin-polarised): 7.7 min on 16 vCPUs (Intel Xeon).", "HSE06 DFPT permittivity and Born charges with their ground state (26 atoms, 8 k-points, further k-points of its own for the field's response, spin-polarised): 3.6 min on 16 vCPUs (AMD EPYC).", "PBEsol+U single point, 3 runs (26 atoms, spin-polarised): from 14 s (36 k-points) to 28 s (144 k-points) on 16 vCPUs (AMD EPYC), summing to 60 s.", "PBEsol+U search for the lowest filling of the orbitals (26 atoms, 12 k-points, spin-polarised, light settings): 75 s on 4 vCPUs (AMD EPYC).", "PBEsol+U relaxation (26 atoms, 36 k-points, spin-polarised, 7 steps): 24 s on 16 vCPUs (AMD EPYC).", "PBEsol+U single point with band energies, 2 runs (26 atoms, 144 k-points, spin-polarised): 25 s (bands at 74 k-points) and 29 s (bands at 169 k-points) on 16 vCPUs (AMD EPYC).", "PBEsol+U DFPT Γ-point phonons, permittivity and Born charges with their ground state, with its SCF unconverged, 2 runs (26 atoms, 36 k-points, spin-polarised): 20 to 42 min each on 16 vCPUs.", "Together these used 29 vCPU-hours."]}}